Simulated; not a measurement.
{"formula": "Ca3PuHf2N6", "space_group": "C2/m", "property": "electric field gradients and quadrupole couplings", "method": {"name": "r²SCAN", "program": "dft", "known_error": "In our tests on 74 crystals, none a known magnet or with a U, 83 quadrupole couplings lay typically 10% from the measured ones, but small ones can be far off, and in four salts with nearly degenerate d orbitals Fe's Mössbauer splittings were mostly 1.6 to 3 times too large."}, "notes": ["The gradients are for atoms at rest. Vzz is the tensor's principal value of largest size. A coupling is the size of eQVzz/h, for the isotope's tabulated quadrupole moment Q (Stone, IAEA, INDC(NDS)-0833, 2021). A site's number counts its element's sites in the structure's order.", "Spin–orbit coupling is left out, which can move the gradients at and beside Pu and Hf. In our tests it moved some heavy elements' by next to nothing, and Bi's in Bi₂Se₃ by over half.", "The gradients are those of the magnetic state, whose order, uneven filling of the orbitals or slight distortion can give a site a gradient or an asymmetry that the structure's symmetry forbids. Where it makes a site's atoms differ, the largest is given. An NQR line leaves out the hyperfine field of that order, which would split it.", "The remaining notes are on the crystal's structure and ground state.", "A partly filled 5f shell has several states in r²SCAN, and a calculation can end in one that is up to 0.1 eV per atom above the lowest, with another gap and another ranking of the magnetic orders.", "r²SCAN puts the filled 5f levels of plutonium too high and the empty ones too low, so the real gap may be much wider than r²SCAN's.", "The ground state's two gaps alone don't show whether spin–orbit coupling has inverted the bands.", "With spin–orbit coupling a gap in r²SCAN is usually too narrow, unless the bands are inverted, so it needn't be nearer the real one than the gap without.", "r²SCAN can choose the wrong magnetic order, or give one to a crystal that really has none."], "caution": "Some of these results are doubtful; see the notes after them.", "structure": {"cell": {"a": 14.832, "b": 3.345, "c": 6.832, "beta": 104.49}, "sites": [["Ca", "2a", 0, 0, 0], ["Ca", "4i", 0.3304, 0, 0.6684], ["Pu", "2c", 0, 0, 0.5], ["Hf", "4i", 0.3306, 0, 0.1613], ["N", "4i", 0.1636, 0, 0.614], ["N", "4i", 0.176, 0, 0.066], ["N", "4i", 0.4872, 0, 0.2581]], "relaxed_in": "r²SCAN", "starting_structure": "a calculated one from the Alexandria database"}, "values": {"sites": {"Ca1": {"Vzz_1e21_V_per_m2": -2.35, "asymmetry": 0.75, "isotope": "43Ca", "quadrupole_coupling_size_MHz": 2.32, "highest_NQR_line_MHz": 0.467}, "Ca2": {"Vzz_1e21_V_per_m2": -1.87, "asymmetry": 0.27, "isotope": "43Ca", "quadrupole_coupling_size_MHz": 1.84, "highest_NQR_line_MHz": 0.392}, "Pu": {"Vzz_1e21_V_per_m2": null}, "Hf": {"Vzz_1e21_V_per_m2": 8.54, "asymmetry": 0.48, "isotope": "177Hf", "quadrupole_coupling_size_MHz": 696, "highest_NQR_line_MHz": 146}, "N1": {"Vzz_1e21_V_per_m2": -0.67, "asymmetry": 0.07, "Vzz_axis": "towards a neighbouring Pu", "isotope": "14N", "quadrupole_coupling_size_MHz": 0.333, "highest_NQR_line_MHz": 0.256}, "N2": {"Vzz_1e21_V_per_m2": -0.23, "asymmetry": 0.23, "Vzz_axis": "at 22° to its shortest bond (to Hf)", "isotope": "14N", "quadrupole_coupling_size_MHz": 0.112, "highest_NQR_line_MHz": 0.09}, "N3": {"Vzz_1e21_V_per_m2": 0.93, "asymmetry": 0.98, "isotope": "14N", "quadrupole_coupling_size_MHz": 0.462, "highest_NQR_line_MHz": 0.459}}}, "ground_state": {"method": "r²SCAN", "program": "dft", "energy_above_hull_meV_per_atom": 13, "magnetic_order": "ferromagnetic", "kind_of_order_is_decided_in_this_method": false}, "notes_on_the_results": {"notes": ["In 10²¹ V/m², Vzz comes out as +44.2 (asymmetry 0.89) at Pu. That isn't given as a value, since the f shell may be partly filled, and this calculation can't be relied on for which of its orbitals are filled.", "By Löwdin's projections, N1's p orbital along the axis of Vzz holds 1.41 electrons, and the two across it 1.42 each on average; N2's p orbital along the axis of Vzz holds 1.44 electrons, and the two across it 1.43 each on average; N3's p orbital along the axis of Vzz holds 1.39 electrons, and the two across it 1.39 each on average. These counts move charge from anions to cations, so they compare only between sites with like neighbours, and to about 0.03 electron. In our tests an imbalance of under 0.2 electron followed the gradient poorly.", "Where the asymmetry is near 1, Vzz's sign and axis say little.", "The remaining notes are on the crystal's structure and ground state.", "The ground state's moments on plutonium are the spins alone, without the orbital moments that spin–orbit coupling brings. The real moments on plutonium, and their order, may be quite different, or they may vanish.", "The magnetic order is undecided, since the lowest states are too close to rank with confidence.", "The gap depends on the order: in r²SCAN and on the same k-points, another state, with opposed spins and no net moment, has a gap that is 0.16 eV wider."]}, "run_times": {"this_property": ["r²SCAN single point with electric field gradients (12 atoms, 288 k-points, spin-polarised): 51 s on 16 vCPUs (Intel Xeon).", "r²SCAN single point (12 atoms, 288 k-points, spin-polarised): 53 s on 16 vCPUs (Intel Xeon).", "Together these used 28 vCPU-minutes."]}}